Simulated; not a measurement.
{"formula": "Mg30CoMnO32", "space_group": "P4/mmm", "property": "effective masses", "method": {"name": "r²SCAN+U without spin–orbit coupling or phonons, as the bare bands' conductivity masses, averaged over each edge's carriers at 300 K", "program": "The DFT code and BoltzTraP2 26.3.1"}, "notes": ["A carrier's mass is the harmonic mean over directions.", "The distance to the next band is the least at one k-point, among the states within 0.1 eV of the edge.", "A density-of-states mass is that of one band with both spins which would hold as many carriers.", "The moments are held in their order, which a real crystal may have lost at 300 K. Another order, even of nearly the same energy, can halve or double a heavy mass.", "Values are capped at 50 mₑ. A heavier mass is only rough, and the interpolation's noise can make it far too light.", "The calculated cell is nearly 32 copies of a smaller one. That folds the bands, so the next band can be the same one, brought from another wavevector.", "These masses can depend strongly on the U, and with the same U two codes differed by a quarter in one of our tests. Real carriers in such a crystal may hop as small polarons, which are left out.", "The remaining notes are on the crystal's structure and ground state.", "In our tests on oxides, the gap in r²SCAN with a U missed measured ones by 0.5 eV on average, and was about as often too wide as too narrow.", "r²SCAN+U can choose the wrong magnetic order, or give one to a crystal that really has none."], "caution": "Some of these results are doubtful; see the notes after them.", "structure": {"cell": {"a": 8.432, "c": 8.429}, "sites": [["Mg", "1a", 0, 0, 0], ["Mg", "1b", 0, 0, 0.5], ["Mg", "2e", 0, 0.5, 0.5], ["Mg", "2f", 0, 0.5, 0], ["Mg", "4j", 0.2502, 0.2502, 0], ["Mg", "4k", 0.2491, 0.2491, 0.5], ["Mg", "8s", 0.25, 0, 0.2498], ["Mg", "8t", 0.2489, 0.5, 0.2489], ["Co", "1c", 0.5, 0.5, 0], ["Mn", "1d", 0.5, 0.5, 0.5], ["O", "2g", 0, 0, 0.2499], ["O", "2h", 0.5, 0.5, 0.2461], ["O", "4i", 0, 0.5, 0.2494], ["O", "4l", 0.2495, 0, 0], ["O", "4m", 0.2491, 0, 0.5], ["O", "4n", 0.2459, 0.5, 0], ["O", "4o", 0.2436, 0.5, 0.5], ["O", "8r", 0.2504, 0.2504, 0.25]], "relaxed_in": "r²SCAN+U (U = 2.3 eV on Co and 1.7 eV on Mn)", "starting_structure": "a calculated one from the Materials Project"}, "values": {"electron_mass_mₑ": "over 50", "electron_masses_by_direction_mₑ": {"in the ab plane": "over 50", "along c": 46}, "electron_density_of_states_mass_mₑ": 11, "effective_density_of_conduction_states_at_300_K_per_cm3": 9.8e+20, "distance_to_the_next_conduction_band_of_its_spin_eV": 1.01, "distance_to_the_conduction_bottom_of_the_other_spin_eV": 1.08, "hole_mass_mₑ": 4.8, "hole_masses_by_direction_mₑ": {"in the ab plane": 27, "along c": 1.8}, "hole_density_of_states_mass_mₑ": 5.0, "effective_density_of_valence_states_at_300_K_per_cm3": 2.8e+20, "distance_to_the_next_valence_band_of_its_spin_eV": 0.0, "distance_to_the_valence_top_of_the_other_spin_eV": 1.1}, "ground_state": {"method": "r²SCAN+U", "program": "dft", "energy_above_hull_meV_per_atom": 4, "magnetic_order": "ferrimagnetic", "kind_of_order_is_decided_in_this_method": false}, "notes_on_the_results": {"notes": ["Electrons: 3300 mₑ in the ab plane and 45.5 along c, with a harmonic mean of 130. Their density-of-states mass, that of one band with both spins which would hold as many carriers as all their valleys do, is 11.5 mₑ. At the edge's own wavevector, the next band of its spin lies 1.27 eV higher. Among the states within 0.1 eV of the edge, that vertical distance falls to about 1.01 eV. The other spin's edge lies about 1.08 eV higher.", "The remaining notes are on the crystal's structure and ground state.", "The lowest calculated mixture of competing phases rests on the fitted energy of Co, with which that metal's compounds are usually off by 0.1 eV for each of its atoms, and seldom by over 0.3. Alloys and other metal-rich compounds of Co are left out in r²SCAN+U, and one of them might lower the mixture.", "The magnetic order is undecided, since the lowest states are too close to rank with confidence."], "on_the_method": {"known_error": "We have no test on magnets or on bands as narrow as its electrons' and holes', whose masses depend strongly on the functional and the U, and whose real carriers often hop as small polarons."}}, "run_times": {"this_property": ["r²SCAN+U single point with band energies, 8 runs (64 atoms, 80 k-points, spin-polarised): from 51 s (bands at 32 k-points) to 9.1 min (bands at 263 k-points) on 16 vCPUs, summing to 38 min.", "BoltzTraP2, band interpolation and Boltzmann transport (64 atoms, 3 bands, 487 irreducible k-points): 14 s on 4 vCPUs (AMD EPYC).", "Together these used 10 vCPU-hours."]}}